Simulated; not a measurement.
{"series": "F, at the dangling bond that H156 leaves in a stack of Si₃N₄ on the polar faces of Al₀.₂₅Ga₀.₇₅N, and in stacks of the same bonding, by the channel's share of Al", "what_changes": "the channel's share of Al", "about": "These values are gathered from the members' own records, and the series may have further members that aren't given here. A pair of members is compared in the methods that have both. The methods disagree on it if two put it in opposite orders, each by more than any stated margin, and it's otherwise too close to tell if one is within that margin. Signs are counted likewise. A percentage is null where the mean size is within the margin. Agreement between methods doesn't show that they're right.", "quantities": [{"quantity": "the binding energy against the free atoms or radicals, in eV, with the Fermi level at mid-gap in the material that each member names", "methods_and_checks": [{"for": ["0%: a dangling bond on N, backed by two Si and one Ga, with GaN"], "about": "Plane-wave PAW DFT, with waves that fade out about a cutoff of 510 eV and end at 561, the one k-point (¼, ¼, ¼) and 0.01 eV of Gaussian smearing. The meta-GGA r²SCAN and the screened hybrid HSE06 each relaxed all the atoms, at a fixed lattice. The learned potential PET-MAD proposed the forms. Each defect is in its lowest held charge, and a group such as OH is whole unless a note says otherwise. A layer's band edges are calculated apart, in the same functional on a k-mesh, and lined up by the potential at its inner atoms. They are the bulk material's, and lack a thin layer's confinement, though a monolayer's are those of the lone sheet. A crystal's have r²SCAN's shift from spin–orbit coupling, which nothing else has, and a glass's lie in the tails of its bands. Against 10 measured activation energies of H₂'s reaction with dangling bonds and of the H's loss, with zero-point terms, HSE06 was 0.35 eV off on average (16% of their size). That missed our marks, but beat predicting no change between like cases. The others' mean misses were: HISS 0.36 eV (17%), r²SCAN 0.39 eV (18%). At the Si and Ge of a channel, its barriers counted from H₂ in the gas were on average 0.33 eV too low (21%), and its energies to free an H atom 0.48 eV too high (18%). Some of the measured barriers count from H₂ dissolved in the oxide, which could move that first error by 0.1 eV (6%) either way. Those are all in Si, SiGe, SiC or SiO₂, and no other material's, passivant's or step's energy was checked. r²SCAN's anharmonic X–H stretches were on average 2.6% from 12 measured ones, some of them on free surfaces. That failed our check, as it did no better between like cases than predicting no change. Against 10 measured levels of dangling bonds at Si and SiC under SiO₂, HSE06 was 0.58 eV off on average (28% of the gap). That failed our check, as it did no better between like cases than predicting no change. On Si its +1/0 levels were on average 0.31 eV too low (28%), and its 0/−1 levels 0.13 eV too high (12%). On SiC those of a C adatom over a second-layer C, which may not be the measured centre, were 2.01 eV too high (62%). On the hollow site, which was tried afterwards, its +1/0 level was 0.43 eV too low (13%), and its 0/−1 level 0.92 eV too high (28%). Against 46 measured levels of main-group defects in bulk crystals, placed in the middle of such stacks' channels, HSE06 gave a value for 43, and was 0.13 eV off on average (7% of the gap). That missed our marks, but beat predicting no change between like cases. Against 24 measured levels of transition metals placed likewise, HSE06 was 0.18 eV off on average (13% of the gap). That passed our check. Against 9 measured levels in insulators, which are less surely assigned, HSE06 gave a value for 7, and was 0.54 eV off on average (8% of the insulator's calculated gap), mostly too low. That missed our marks, but beat predicting no change between like cases. Against 36 measured valence offsets at insulators, HSE06 was 0.73 eV off on average (36% of their size), mostly too low. That missed our marks, but beat predicting no change between like cases. HSE06's isotropic hyperfine couplings were a median of 22% from 9 measured ones. That missed our marks, but beat predicting no change between like cases. For Si₃N₄ on the polar faces of GaN, the HSE06 barrier for holes from amorphous Si₃N₄ into GaN, at its (0001) face, is 0.10 eV (23%) over the median of 4 laboratories' measurements, which span 1.6 eV. For Si₃N₄ on the polar faces of GaN, the HSE06 barrier for holes from GaN into amorphous Si₃N₄, at its (000-1) face, is 0.51 eV (11% of the latter layer's calculated gap) under the median of 2 laboratories' measurements. At the nitride's K centre (a dangling bond on Si with three N behind it), HSE06 had the neutral's spin on that Si, as measured, at 6 of 6 sites, and the measured negative U at 2 of 6 sites (with no value at 1). The mean of its two levels was 1.22 eV too low (27% of the gap). This is no independent check. "}, {"for": ["25%: a dangling bond on N, backed by two Si and one Ga, with Al₀.₂₅Ga₀.₇₅N"], "about": "Plane-wave PAW DFT, with waves that fade out about a cutoff of 510 eV and end at 561, the one k-point (¼, ¼, ¼) and 0.01 eV of Gaussian smearing. The meta-GGA r²SCAN and the screened hybrid HSE06 each relaxed all the atoms, at a fixed lattice. The learned potential PET-MAD proposed the forms. Each defect is in its lowest held charge, and a group such as OH is whole unless a note says otherwise. A layer's band edges are calculated apart, in the same functional on a k-mesh, and lined up by the potential at its inner atoms. They are the bulk material's, and lack a thin layer's confinement, though a monolayer's are those of the lone sheet. A crystal's have r²SCAN's shift from spin–orbit coupling, which nothing else has, and a glass's lie in the tails of its bands. Against 10 measured activation energies of H₂'s reaction with dangling bonds and of the H's loss, with zero-point terms, HSE06 was 0.35 eV off on average (16% of their size). That missed our marks, but beat predicting no change between like cases. The others' mean misses were: HISS 0.36 eV (17%), r²SCAN 0.39 eV (18%). At the Si and Ge of a channel, its barriers counted from H₂ in the gas were on average 0.33 eV too low (21%), and its energies to free an H atom 0.48 eV too high (18%). Some of the measured barriers count from H₂ dissolved in the oxide, which could move that first error by 0.1 eV (6%) either way. Those are all in Si, SiGe, SiC or SiO₂, and no other material's, passivant's or step's energy was checked. r²SCAN's anharmonic X–H stretches were on average 2.6% from 12 measured ones, some of them on free surfaces. That failed our check, as it did no better between like cases than predicting no change. Against 10 measured levels of dangling bonds at Si and SiC under SiO₂, HSE06 was 0.58 eV off on average (28% of the gap). That failed our check, as it did no better between like cases than predicting no change. On Si its +1/0 levels were on average 0.31 eV too low (28%), and its 0/−1 levels 0.13 eV too high (12%). On SiC those of a C adatom over a second-layer C, which may not be the measured centre, were 2.01 eV too high (62%). On the hollow site, which was tried afterwards, its +1/0 level was 0.43 eV too low (13%), and its 0/−1 level 0.92 eV too high (28%). Against 46 measured levels of main-group defects in bulk crystals, placed in the middle of such stacks' channels, HSE06 gave a value for 43, and was 0.13 eV off on average (7% of the gap). That missed our marks, but beat predicting no change between like cases. Against 24 measured levels of transition metals placed likewise, HSE06 was 0.18 eV off on average (13% of the gap). That passed our check. Against 9 measured levels in insulators, which are less surely assigned, HSE06 gave a value for 7, and was 0.54 eV off on average (8% of the insulator's calculated gap), mostly too low. That missed our marks, but beat predicting no change between like cases. Against 36 measured valence offsets at insulators, HSE06 was 0.73 eV off on average (36% of their size), mostly too low. That missed our marks, but beat predicting no change between like cases. HSE06's isotropic hyperfine couplings were a median of 22% from 9 measured ones. That missed our marks, but beat predicting no change between like cases. For Si₃N₄ on the polar faces of Al₀.₂₅Ga₀.₇₅N, the HSE06 barrier for holes from Al₀.₂₅Ga₀.₇₅N into amorphous Si₃N₄, at its (0001) face, is 0.83 eV (19% of the latter layer's calculated gap) under one laboratory's measurement. For Si₃N₄ on the polar faces of Al₀.₂₅Ga₀.₇₅N, the HSE06 barrier for electrons from Al₀.₂₅Ga₀.₇₅N into amorphous Si₃N₄, at its (0001) face, is 0.70 eV (94%) over one laboratory's measurement. At the nitride's K centre (a dangling bond on Si with three N behind it), HSE06 had the neutral's spin on that Si, as measured, at 6 of 6 sites, and the measured negative U at 2 of 6 sites (with no value at 1). The mean of its two levels was 1.22 eV too low (27% of the gap). This is no independent check. "}], "members": [{"member": "0%: a dangling bond on N, backed by two Si and one Ga, with GaN", "note": "At mid-gap HSE06 has the charge −1 when bare, and −2 with the passivant. The stack was built round an H atom at this site, so a larger passivant may have less room than one that was there as the insulator grew. In HSE06 the passivant isn't only a cap, as it also bonds to other atoms: in charge 0, Ga150. Such a charge's energies aren't those of one bond. In HSE06's charge −1 the passivant has left the defect's own atoms, and bonds to Ga142 and Ga150. In HSE06's charge −2 the passivant has left the defect's own atoms, and bonds to Ga142 and Ga150. With the passivant: In HSE06's charge −1 and −2 every held start rebonded, so that the defect left the site at which it was made, or spread into the glass. A level to a charge that stayed includes that rearrangement, which needn't be undone when the carrier returns. ", "HSE06": 2.44, "HISS": 2.48, "r²SCAN": 2.96}, {"member": "25%: a dangling bond on N, backed by two Si and one Ga, with Al₀.₂₅Ga₀.₇₅N", "note": "At mid-gap HSE06 has the charge −1 when bare, and −2 with the passivant. The stack was built round an H atom at this site, so a larger passivant may have less room than one that was there as the insulator grew. In HSE06 the passivant isn't only a cap, as it also bonds to other atoms: in charge 0, Ga150. Such a charge's energies aren't those of one bond. In HSE06's charge −1 the passivant has left the defect's own atoms, and bonds to Al136. In HSE06's charge −2 the passivant has left the defect's own atoms, and bonds to Al136 and Ga150. With the passivant: In HSE06's charge −1 and −2 every held start rebonded, so that the defect left the site at which it was made, or spread into the glass. A level to a charge that stayed includes that rearrangement, which needn't be undone when the carrier returns. ", "HSE06": 2.62, "HISS": 2.64, "r²SCAN": 3.14}], "agreement": {"margin": 0.05, "all methods": {"on_each_member's_sign": {"agree": 2, "disagree": 0}, "on_each_pair's_order": {"agree": 1, "disagree": 0}}, "HISS against HSE06": {"on_each_member's_sign": {"agree": 2, "disagree": 0}, "on_each_pair's_order": {"agree": 1, "disagree": 0}, "mean_difference": 0.03, "mean_absolute_difference_as_percent_of_the_mean_size": 1.2, "mean_absolute_difference_in_changes_between_members_as_percent_of_their_mean_size": 11.1}, "r²SCAN against HSE06": {"on_each_member's_sign": {"agree": 2, "disagree": 0}, "on_each_pair's_order": {"agree": 1, "disagree": 0}, "mean_difference": 0.52, "mean_absolute_difference_as_percent_of_the_mean_size": 20.6, "mean_absolute_difference_in_changes_between_members_as_percent_of_their_mean_size": 0.0}}}, {"quantity": "the energy that passivation takes up, in eV, with atoms exchanged with their elements and the Fermi level at mid-gap in the material that each member names", "methods_and_checks": [{"for": ["0%: a dangling bond on N, backed by two Si and one Ga, with GaN"], "about": "Plane-wave PAW DFT, with waves that fade out about a cutoff of 510 eV and end at 561, the one k-point (¼, ¼, ¼) and 0.01 eV of Gaussian smearing. The meta-GGA r²SCAN and the screened hybrid HSE06 each relaxed all the atoms, at a fixed lattice. The learned potential PET-MAD proposed the forms. Each defect is in its lowest held charge, and a group such as OH is whole unless a note says otherwise. A layer's band edges are calculated apart, in the same functional on a k-mesh, and lined up by the potential at its inner atoms. They are the bulk material's, and lack a thin layer's confinement, though a monolayer's are those of the lone sheet. A crystal's have r²SCAN's shift from spin–orbit coupling, which nothing else has, and a glass's lie in the tails of its bands. Against 10 measured activation energies of H₂'s reaction with dangling bonds and of the H's loss, with zero-point terms, HSE06 was 0.35 eV off on average (16% of their size). That missed our marks, but beat predicting no change between like cases. The others' mean misses were: HISS 0.36 eV (17%), r²SCAN 0.39 eV (18%). At the Si and Ge of a channel, its barriers counted from H₂ in the gas were on average 0.33 eV too low (21%), and its energies to free an H atom 0.48 eV too high (18%). Some of the measured barriers count from H₂ dissolved in the oxide, which could move that first error by 0.1 eV (6%) either way. Those are all in Si, SiGe, SiC or SiO₂, and no other material's, passivant's or step's energy was checked. r²SCAN's anharmonic X–H stretches were on average 2.6% from 12 measured ones, some of them on free surfaces. That failed our check, as it did no better between like cases than predicting no change. Against 10 measured levels of dangling bonds at Si and SiC under SiO₂, HSE06 was 0.58 eV off on average (28% of the gap). That failed our check, as it did no better between like cases than predicting no change. On Si its +1/0 levels were on average 0.31 eV too low (28%), and its 0/−1 levels 0.13 eV too high (12%). On SiC those of a C adatom over a second-layer C, which may not be the measured centre, were 2.01 eV too high (62%). On the hollow site, which was tried afterwards, its +1/0 level was 0.43 eV too low (13%), and its 0/−1 level 0.92 eV too high (28%). Against 46 measured levels of main-group defects in bulk crystals, placed in the middle of such stacks' channels, HSE06 gave a value for 43, and was 0.13 eV off on average (7% of the gap). That missed our marks, but beat predicting no change between like cases. Against 24 measured levels of transition metals placed likewise, HSE06 was 0.18 eV off on average (13% of the gap). That passed our check. Against 9 measured levels in insulators, which are less surely assigned, HSE06 gave a value for 7, and was 0.54 eV off on average (8% of the insulator's calculated gap), mostly too low. That missed our marks, but beat predicting no change between like cases. Against 36 measured valence offsets at insulators, HSE06 was 0.73 eV off on average (36% of their size), mostly too low. That missed our marks, but beat predicting no change between like cases. HSE06's isotropic hyperfine couplings were a median of 22% from 9 measured ones. That missed our marks, but beat predicting no change between like cases. For Si₃N₄ on the polar faces of GaN, the HSE06 barrier for holes from amorphous Si₃N₄ into GaN, at its (0001) face, is 0.10 eV (23%) over the median of 4 laboratories' measurements, which span 1.6 eV. For Si₃N₄ on the polar faces of GaN, the HSE06 barrier for holes from GaN into amorphous Si₃N₄, at its (000-1) face, is 0.51 eV (11% of the latter layer's calculated gap) under the median of 2 laboratories' measurements. At the nitride's K centre (a dangling bond on Si with three N behind it), HSE06 had the neutral's spin on that Si, as measured, at 6 of 6 sites, and the measured negative U at 2 of 6 sites (with no value at 1). The mean of its two levels was 1.22 eV too low (27% of the gap). This is no independent check. "}, {"for": ["25%: a dangling bond on N, backed by two Si and one Ga, with Al₀.₂₅Ga₀.₇₅N"], "about": "Plane-wave PAW DFT, with waves that fade out about a cutoff of 510 eV and end at 561, the one k-point (¼, ¼, ¼) and 0.01 eV of Gaussian smearing. The meta-GGA r²SCAN and the screened hybrid HSE06 each relaxed all the atoms, at a fixed lattice. The learned potential PET-MAD proposed the forms. Each defect is in its lowest held charge, and a group such as OH is whole unless a note says otherwise. A layer's band edges are calculated apart, in the same functional on a k-mesh, and lined up by the potential at its inner atoms. They are the bulk material's, and lack a thin layer's confinement, though a monolayer's are those of the lone sheet. A crystal's have r²SCAN's shift from spin–orbit coupling, which nothing else has, and a glass's lie in the tails of its bands. Against 10 measured activation energies of H₂'s reaction with dangling bonds and of the H's loss, with zero-point terms, HSE06 was 0.35 eV off on average (16% of their size). That missed our marks, but beat predicting no change between like cases. The others' mean misses were: HISS 0.36 eV (17%), r²SCAN 0.39 eV (18%). At the Si and Ge of a channel, its barriers counted from H₂ in the gas were on average 0.33 eV too low (21%), and its energies to free an H atom 0.48 eV too high (18%). Some of the measured barriers count from H₂ dissolved in the oxide, which could move that first error by 0.1 eV (6%) either way. Those are all in Si, SiGe, SiC or SiO₂, and no other material's, passivant's or step's energy was checked. r²SCAN's anharmonic X–H stretches were on average 2.6% from 12 measured ones, some of them on free surfaces. That failed our check, as it did no better between like cases than predicting no change. Against 10 measured levels of dangling bonds at Si and SiC under SiO₂, HSE06 was 0.58 eV off on average (28% of the gap). That failed our check, as it did no better between like cases than predicting no change. On Si its +1/0 levels were on average 0.31 eV too low (28%), and its 0/−1 levels 0.13 eV too high (12%). On SiC those of a C adatom over a second-layer C, which may not be the measured centre, were 2.01 eV too high (62%). On the hollow site, which was tried afterwards, its +1/0 level was 0.43 eV too low (13%), and its 0/−1 level 0.92 eV too high (28%). Against 46 measured levels of main-group defects in bulk crystals, placed in the middle of such stacks' channels, HSE06 gave a value for 43, and was 0.13 eV off on average (7% of the gap). That missed our marks, but beat predicting no change between like cases. Against 24 measured levels of transition metals placed likewise, HSE06 was 0.18 eV off on average (13% of the gap). That passed our check. Against 9 measured levels in insulators, which are less surely assigned, HSE06 gave a value for 7, and was 0.54 eV off on average (8% of the insulator's calculated gap), mostly too low. That missed our marks, but beat predicting no change between like cases. Against 36 measured valence offsets at insulators, HSE06 was 0.73 eV off on average (36% of their size), mostly too low. That missed our marks, but beat predicting no change between like cases. HSE06's isotropic hyperfine couplings were a median of 22% from 9 measured ones. That missed our marks, but beat predicting no change between like cases. For Si₃N₄ on the polar faces of Al₀.₂₅Ga₀.₇₅N, the HSE06 barrier for holes from Al₀.₂₅Ga₀.₇₅N into amorphous Si₃N₄, at its (0001) face, is 0.83 eV (19% of the latter layer's calculated gap) under one laboratory's measurement. For Si₃N₄ on the polar faces of Al₀.₂₅Ga₀.₇₅N, the HSE06 barrier for electrons from Al₀.₂₅Ga₀.₇₅N into amorphous Si₃N₄, at its (0001) face, is 0.70 eV (94%) over one laboratory's measurement. At the nitride's K centre (a dangling bond on Si with three N behind it), HSE06 had the neutral's spin on that Si, as measured, at 6 of 6 sites, and the measured negative U at 2 of 6 sites (with no value at 1). The mean of its two levels was 1.22 eV too low (27% of the gap). This is no independent check. "}], "members": [{"member": "0%: a dangling bond on N, backed by two Si and one Ga, with GaN", "note": "At mid-gap HSE06 has the charge −1 when bare, and −2 with the passivant. The stack was built round an H atom at this site, so a larger passivant may have less room than one that was there as the insulator grew. In HSE06 the passivant isn't only a cap, as it also bonds to other atoms: in charge 0, Ga150. Such a charge's energies aren't those of one bond. In HSE06's charge −1 the passivant has left the defect's own atoms, and bonds to Ga142 and Ga150. In HSE06's charge −2 the passivant has left the defect's own atoms, and bonds to Ga142 and Ga150. With the passivant: In HSE06's charge −1 and −2 every held start rebonded, so that the defect left the site at which it was made, or spread into the glass. A level to a charge that stayed includes that rearrangement, which needn't be undone when the carrier returns. ", "HSE06": -1.67, "HISS": -1.83, "r²SCAN": -2.11}, {"member": "25%: a dangling bond on N, backed by two Si and one Ga, with Al₀.₂₅Ga₀.₇₅N", "note": "At mid-gap HSE06 has the charge −1 when bare, and −2 with the passivant. The stack was built round an H atom at this site, so a larger passivant may have less room than one that was there as the insulator grew. In HSE06 the passivant isn't only a cap, as it also bonds to other atoms: in charge 0, Ga150. Such a charge's energies aren't those of one bond. In HSE06's charge −1 the passivant has left the defect's own atoms, and bonds to Al136. In HSE06's charge −2 the passivant has left the defect's own atoms, and bonds to Al136 and Ga150. With the passivant: In HSE06's charge −1 and −2 every held start rebonded, so that the defect left the site at which it was made, or spread into the glass. A level to a charge that stayed includes that rearrangement, which needn't be undone when the carrier returns. ", "HSE06": -1.84, "HISS": -1.99, "r²SCAN": -2.28}], "agreement": {"margin": 0.05, "all methods": {"on_each_member's_sign": {"agree": 2, "disagree": 0}, "on_each_pair's_order": {"agree": 1, "disagree": 0}}, "HISS against HSE06": {"on_each_member's_sign": {"agree": 2, "disagree": 0}, "on_each_pair's_order": {"agree": 1, "disagree": 0}, "mean_difference": -0.155, "mean_absolute_difference_as_percent_of_the_mean_size": 8.8, "mean_absolute_difference_in_changes_between_members_as_percent_of_their_mean_size": 5.9}, "r²SCAN against HSE06": {"on_each_member's_sign": {"agree": 2, "disagree": 0}, "on_each_pair's_order": {"agree": 1, "disagree": 0}, "mean_difference": -0.44, "mean_absolute_difference_as_percent_of_the_mean_size": 25.1, "mean_absolute_difference_in_changes_between_members_as_percent_of_their_mean_size": 0.0}}}]}